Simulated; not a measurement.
{"formula": "Na2LiY3Se6", "space_group": "C2/m", "property": "lattice thermal conductivity", "of": {"temperature_K": 600}, "method": {"name": "the phonons' Boltzmann equation with three-phonon, four-phonon and isotope scattering, and wave-like tunnelling between branches, on forces from r²SCAN+rVV10", "program": "The DFT code, phono3py 4.13 and FourPhonon 1.3, with our own scripts for the force constants", "known_error": "In our tests near 300 K, some in PBEsol, crystals that were too anharmonic for this method or had imaginary modes came out at 0.3 to 4 times the measured value."}, "notes": ["Na and Li are ordered here on sites with like surroundings, over which a real sample may mix them at random. The conductivity is the ordered model's. Scattering by disorder is left out, so the disordered alloy's may be several times lower, above all where it mixes unlike masses.", "An element's sites are numbered in the order in which the structure lists them.", "Wavevectors q are in the reciprocal axes of the conventional cell.", "The remaining notes are on the crystal's structure and ground state.", "The gap in r²SCAN+rVV10 is typically 20 to 30% too narrow, by our tests."], "caution": "Some of these results are doubtful; see the notes after them.", "values": {"conductivity_W_per_m_K": null}, "structure": {"cell": {"a": 7.092, "b": 12.287, "c": 7.132, "beta": 109.36}, "sites": [["Na", "4g", 0, 0.3337, 0], ["Li", "2a", 0, 0, 0], ["Y", "2d", 0, 0.5, 0.5], ["Y", "4h", 0, 0.1672, 0.5], ["Se", "4i", 0.2419, 0, 0.7395], ["Se", "8j", 0.2487, 0.3355, 0.7394]], "relaxed_in": "r²SCAN+rVV10", "starting_structure": "a calculated one from the Alexandria database"}, "ground_state": {"method": "r²SCAN+rVV10", "program": "dft", "energy_above_hull_meV_per_atom": 7, "magnetic_order": "none"}, "notes_on_the_results": {"notes": ["The conductivity isn't settled, since at 600 K the calculated widths of its phonons are on average 35.2% of their frequencies, counting none as over 100%, and we trust this perturbation theory only up to 8%. Without four-phonon scattering, whose calculated rates are unsure once they are so high, the mean width would be 3.3%. The fitted force constants give no imaginary phonon.", "The solution itself came to 0.78 W/(m K), as a mean over directions. That and the figures below may be far off, and count as no values. In our tests, crystals that were too anharmonic mostly came out at 0.4 to 0.9 times their measured conductivities, but CuI at 4 times. The force constants were fitted to the forces in 118 randomly displaced supercells, with Born charges found by perturbation theory with r²SCAN.", "By direction, the solution came to 0.97 W/(m K) along a, 0.87 along b and 0.55 along c, and its principal values are 0.49, 0.87 and 0.97. The lowest lies 1° from the normal to a and b.", "The heat capacity is 1.68 MJ/(m³ K). In displacements as large as classical thermal motion's, the cubic forces are 28% of the harmonic ones. The strongest bonds set that figure, which says little of a loosely held atom. Over all the modes, most of which carry little heat, the phonons' widths are on average 35.2% of their frequencies, and would be 3.3% without four-phonon scattering. Four-phonon collisions make 37% of the scattering of those that carry the heat.", "Half of the heat is carried by phonons below 50 cm⁻¹, and nine tenths below 132, in a spectrum that reaches 254. Half is carried by free paths of over 4.2 nm, in modes that hold 1.4% of the heat capacity. Half is carried by phonons that are faster than 2.3 km/s, and half by those that live longer than 1.8 ps. These medians follow whichever modes still carry the heat, so more scattering can raise them.", "By frequency, in steps of 20 cm⁻¹ from zero, the shares of the heat are 8, 32, 23, 14, 13, 1, 0, 2, 2 and 1%, with 5% above 200. By branch, counted from the lowest at each wavevector, the first 6 carry 19, 26, 26, 3, 6 and 5%, and the other 30 together 16%.", "These are the 8 modes with the largest shares of the heat on this mesh of 810 wavevectors, each with its number of equivalent wavevectors, its frequency, speed and lifetime, and their joint share: branch 3 at q = (1/9, 0, 0), ×2, 25 cm⁻¹, 4.5 km/s, 13 ps, 3.5%; branch 2 at q = (1/9, 0, −1/9), ×2, 16 cm⁻¹, 2.5 km/s, 29 ps, 2.4%; branch 3 at q = (0, 1/5, 0), ×2, 26 cm⁻¹, 4.6 km/s, 7.8 ps, 2.2%; branch 3 at q = (1/9, 1/5, −1/9), ×4, 37 cm⁻¹, 4.3 km/s, 5.0 ps, 2.1%; branch 1 at q = (0, 1/5, 1/9), ×4, 19 cm⁻¹, 2.4 km/s, 12 ps, 1.4%; branch 3 at q = (0, 0, 1/9), ×2, 21 cm⁻¹, 3.6 km/s, 8.3 ps, 1.4%; branch 1 at q = (1/9, 0, −1/9), ×2, 15 cm⁻¹, 2.3 km/s, 19 ps, 1.3%; branch 3 at q = (1/9, 1/5, 0), ×4, 36 cm⁻¹, 4.5 km/s, 2.8 ps, 1.3%. The modes nearest Γ also stand for the longer waves that the mesh misses, so their shares, and those of the lowest frequencies, depend on the mesh. The four-phonon rates are sampled at random, so the lifetime and share of a mode that is scattered mostly that way can be far off.", "It would be 80% higher without four-phonon scattering, the same with one isotope of each element, and the same by relaxation times. The rise without four-phonon scattering is more than those collisions' share suggests, partly since it rests on modes with little other scattering, which are sampled coarsely. Tunnelling between modes gives 37% of it, or 0.29 W/(m K), which is left out of the shares of the heat above. Our own correction for the longest sound waves, which phono3py's mesh samples poorly, gives 6% of the conductivity. In grains of 100 nm, whose walls scatter every phonon, it is 0.73 W/(m K), or 94% as much. That includes 0.29 W/(m K) of tunnelling, which was calculated again with the walls' scattering added to the modes' widths. Of the heat in those grains, tunnelling aside, half is carried below 53 cm⁻¹ and nine tenths below 154, and the lowest three branches carry 68%. With tunnelling, the conductivity within such a grain is 0.89 W/(m K) along a, 0.83 along b and 0.51 along c. Tunnelling isn't calculated again for the mean values without four-phonon scattering and with one isotope of each element, but is held at 0.29 W/(m K).", "By the fitted force constants, the lowest optical mode at Γ is 80 cm⁻¹, with 54% of its kinetic energy on Y (36% on Y1 and 18% on Y2) and 41% on Se (28% on Se2 and 13% on Se1); and the lowest mode of the waves that double the cell, at q = (0, 0, 1/2), is 40 cm⁻¹, moving the atoms mostly along a, with 58% of its kinetic energy on Se (35% on Se2 and 23% on Se1) and 42% on Y (27% on Y2 and 15% on Y1). A mode can be low because its atoms are heavy, so these shares needn't show which atom is held most loosely.", "At 600 K its phonons are strongly damped. Heat then also shifts their frequencies, which is left out, and can change the value by a third or more.", "A separate calculation of its harmonic spectrum, by frozen waves, found no imaginary mode at its own wavevectors."]}, "run_times": {"this_property": ["Drawing of randomly displaced supercells: 1 s on 4 vCPUs (AMD EPYC).", "r²SCAN+rVV10 single point, 122 runs: from 9 s (36 atoms, 9 k-points) to 48 s (60 atoms, 2×2×2 k-mesh) on 16 vCPUs, summing to 44 min.", "r²SCAN DFPT permittivity and Born charges with their ground state (12 atoms, 60 k-points, further k-points of its own for the field's response): 49 s on 16 vCPUs (Intel Xeon).", "phono3py and FourPhonon, phonon Boltzmann transport with three-phonon scattering and randomly sampled four-phonon processes, after a fit of force constants to given forces (12 atoms, 810 three-phonon q-points): 5.4 min on 16 vCPUs (AMD EPYC).", "Together these used 13 vCPU-hours."]}}